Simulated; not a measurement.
{"formula": "La3As2O7Br", "space_group": "P4_2/mnm", "property": "spin–orbit splittings at the band edges", "method": {"name": "r²SCAN with spin–orbit coupling", "program": "dft", "known_error": "In our tests on 11 semiconductors with no atom heavier than tellurium, r²SCAN's split-off energies were typically 5% under the measured ones (in Carrier and Wei, arXiv:cond-mat/0403409), while its gaps are usually too narrow, and its spin splittings have had only one test against measurement (Sakano et al., arXiv:1205.3005)."}, "notes": ["The bands, and so the gap, were made self-consistent with spin–orbit coupling, with no atom moved.", "The crystal has an inversion, which with time reversal keeps every level twofold, so no band's spins are split.", "The remaining notes are on the crystal's structure and ground state.", "The gap in r²SCAN is typically 20 to 30% too narrow, by our tests."], "structure": {"cell": {"a": 13.087, "c": 5.601}, "sites": [["La", "4f", 0.239, 0.239, 0], ["La", "8i", 0.0459, 0.6375, 0], ["As", "8i", 0.2867, 0.5288, 0], ["O", "4d", 0, 0.5, 0.25], ["O", "8i", 0.207, 0.4205, 0], ["O", "16k", 0.0931, 0.2806, 0.2645], ["Br", "4g", 0.1467, 0.8533, 0]], "relaxed_in": "r²SCAN", "starting_structure": "a calculated one from the Materials Project"}, "values": {"r²SCAN_gap_without_the_coupling_eV": 3.5, "r²SCAN_gap_with_the_coupling_eV": 3.51, "valence_top_at": "Γ", "conduction_bottom_at": "Γ", "valence_spin_splitting_meV": 0, "valence_spin_splitting_coefficient_α_eV_Å": 0, "conduction_spin_splitting_meV": 0, "conduction_spin_splitting_coefficient_α_eV_Å": 0}, "ground_state": {"method": "r²SCAN", "program": "dft", "energy_above_hull_meV_per_atom": 0, "magnetic_order": "none"}, "notes_on_the_results": {"notes": ["Without the coupling, neither edge is a threefold level that lies clear of the other bands, so no split-off energy is given."]}, "run_times": {"this_property": ["r²SCAN+SOC single point with band energies (52 atoms, 12 k-points, with a search for the band edges over many further k-points): 93 s on 16 vCPUs (AMD EPYC)."]}}